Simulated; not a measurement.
{"formula": "Fe(SO4)2", "space_group": "C2/m", "property": "magnetocrystalline anisotropy and orbital moments", "method": {"name": "r²SCAN with spin–orbit coupling, by second variation with a local stand-in for r²SCAN's exchange–correlation kernel in the spins' response", "program": "dft", "known_error": "On 20 ferromagnetic metals in our tests, given their measured structures and orders, it had the measured easy direction for 15 and the anisotropy constant within a factor of two for 10, but another order can reverse its sign."}, "notes": ["These values belong to the calculated collinear order, which may well not be the real one, and another order would have others.", "The finest k-mesh has 2,560 points, with 82 empty bands and a smearing of 0.1 eV.", "An element's sites are numbered as they come in the structure.", "The remaining notes are on the crystal's structure and ground state.", "r²SCAN+U+rVV10 can choose the wrong magnetic order, or give one to a crystal that really has none."], "caution": "The crystal's structure or ground state is in some doubt; see the notes after the results.", "structure": {"cell": {"a": 8.175, "b": 5.27, "c": 6.115, "beta": 90.75}, "sites": [["Fe", "2a", 0, 0, 0], ["S", "4i", 0.3556, 0, 0.7508], ["O", "4i", 0.2343, 0, 0.9279], ["O", "4i", 0.2826, 0, 0.532], ["O", "8j", 0.0391, 0.2724, 0.2248]], "relaxed_in": "r²SCAN+U+rVV10 (U = 2.5 eV on Fe)", "starting_structure": "a calculated one from the Alexandria database"}, "values": {"anisotropy_constant_MJ_per_m3": null}, "ground_state": {"method": "r²SCAN+U+rVV10", "program": "dft", "energy_above_hull_meV_per_atom": 86, "magnetic_order": "ferromagnetic", "kind_of_order_is_decided_in_this_method": false}, "notes_on_the_results": {"notes": ["None of the figures below is given as a value, since it is an oxide or a halide that comes out as a metal, which is often false and then spoils the anisotropy.", "Spin–orbit coupling is added to the collinear state by second variation. In r²SCAN the spin moments within atomic spheres are Fe 3.95, O2 0.24, O3 0.16, O1 0.09 μB. This calculation leaves out the U, so its moments and gap differ from the ground state's. The net spin moment gives μ₀M = 0.53 T.", "The easiest direction comes out as [−0.73 0 1]. Spins along [0.76 0 1] cost 0.068 meV per magnetic atom more, and along b, the hardest, 0.093. The barrier between the first two is K = 0.083 MJ/m³, to within about 0.001 from the k-points and their smearing.", "Orbital moments within atomic spheres, in second variation, with the spins along [−0.73 0 1] and then along [0.76 0 1], and positive where parallel to the atom's spin: Fe 0.013 and 0.012; O2 0.001 and 0.003 μB.", "The remaining notes are on the crystal's structure and ground state.", "The crystal's relaxation moved far from the starting structure.", "The crystal's relaxation began in space group P-3m1 with 11 atoms in the primitive cell, and didn't keep that symmetry.", "The magnetic order is undecided, since the lowest states are too close to rank with confidence.", "The crystal comes out as a metal with its U, which suits insulators: a U favours moments, and an order of charges or orbitals that would open a gap can be missed."]}, "run_times": {"this_property": ["r²SCAN single point with force-theorem magnetic anisotropy, stopped by an error, 2 runs (11 atoms, 320 k-points, spin-polarised): 44 s and 1.8 min (2,560-point k-mesh for the non-self-consistent bands) on 16 vCPUs (AMD EPYC).", "r²SCAN single point with force-theorem magnetic anisotropy, 2 runs (11 atoms, 320 k-points, spin-polarised): 87 s and 3.0 min (2,560-point k-mesh for the non-self-consistent bands) on 16 vCPUs (AMD EPYC).", "pymatgen, Ewald sums of magnetic dipoles: 1 s on 4 vCPUs (Intel Xeon).", "Together these used 1.9 vCPU-hours."]}}